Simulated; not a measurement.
{"formula": "Hf15SiO32", "space_group": "P1", "property": "spin–orbit splittings at the band edges", "method": {"name": "r²SCAN with spin–orbit coupling", "program": "dft", "known_error": "In our tests on 11 semiconductors with no atom heavier than tellurium, r²SCAN's split-off energies were typically 5% under the measured ones (in Carrier and Wei, arXiv:cond-mat/0403409), while its gaps are usually too narrow, and its spin splittings have had only one test against measurement (Sakano et al., arXiv:1205.3005)."}, "notes": ["The bands, and so the gap, were made self-consistent with spin–orbit coupling, with no atom moved.", "But for a few atoms, the crystal's cell is nearly 2 copies of a smaller one. The smaller cell's bands and phonon branches are folded into this one's zone, so a gap may be direct, or a state or mode lie at Γ, only by that folding.", "Coordinates of k are in the reciprocal axes of the conventional cell.", "The remaining notes are on the crystal's structure and ground state.", "The gap in r²SCAN is typically 20 to 30% too narrow, by our tests."], "values": {"r²SCAN_gap_without_the_coupling_eV": 4.89, "r²SCAN_gap_with_the_coupling_eV": 4.87, "valence_top_at": "zone-boundary point k = (0, 0, 0.5)", "conduction_bottom_at": "near k = (0, 0.33, 0.08)", "valence_spin_splitting_meV": 0, "valence_spin_splitting_coefficient_α_eV_Å": "under 0.05", "conduction_spin_splitting_meV": 22, "conduction_spin_splitting_coefficient_α_eV_Å": 0.08}, "structure": {"cell": {"a": 6.956, "b": 7.61, "c": 10.207, "alpha": 87.2, "beta": 88.78, "gamma": 87.36}, "sites": [["Hf", "1a", 0, 0, 0], ["Hf", "1a", 0.0007, 0.0072, 0.513], ["Hf", "1a", 0.2418, 0.3102, 0.8055], ["Hf", "1a", 0.2432, 0.7667, 0.2504], ["Hf", "1a", 0.2448, 0.3096, 0.3071], ["Hf", "1a", 0.4885, 0.0546, 0.0388], ["Hf", "1a", 0.4917, 0.0534, 0.5418], ["Hf", "1a", 0.4909, 0.5608, 0.0075], ["Hf", "1a", 0.4955, 0.5685, 0.5143], ["Hf", "1a", 0.7413, 0.2654, 0.774], ["Hf", "1a", 0.7424, 0.2628, 0.2765], ["Hf", "1a", 0.7421, 0.7934, 0.7641], ["Hf", "1a", 0.7422, 0.8058, 0.2741], ["Hf", "1a", 0.9669, 0.5019, 0.0423], ["Hf", "1a", 0.9728, 0.5139, 0.5413], ["Si", "1a", 0.2439, 0.7758, 0.7554], ["O", "1a", 0.0158, 0.8441, 0.3612], ["O", "1a", 0.0183, 0.3112, 0.1845], ["O", "1a", 0.0246, 0.3107, 0.6784], ["O", "1a", 0.0479, 0.8159, 0.8495], ["O", "1a", 0.2164, 0.5026, 0.9322], ["O", "1a", 0.2155, 0.5283, 0.4219], ["O", "1a", 0.2164, 0.9823, 0.1335], ["O", "1a", 0.2327, 0.9478, 0.6485], ["O", "1a", 0.2649, 0.5872, 0.6749], ["O", "1a", 0.2636, 0.082, 0.4213], ["O", "1a", 0.2642, 0.0824, 0.9083], ["O", "1a", 0.293, 0.5358, 0.1679], ["O", "1a", 0.4368, 0.7605, 0.8508], ["O", "1a", 0.4577, 0.2373, 0.68], ["O", "1a", 0.4641, 0.2093, 0.1922], ["O", "1a", 0.4672, 0.767, 0.3688], ["O", "1a", 0.5246, 0.326, 0.4211], ["O", "1a", 0.5305, 0.3136, 0.922], ["O", "1a", 0.5326, 0.798, 0.1174], ["O", "1a", 0.5595, 0.8021, 0.6087], ["O", "1a", 0.6979, 0.4727, 0.1433], ["O", "1a", 0.7053, 0.4877, 0.6531], ["O", "1a", 0.7108, 0.0166, 0.3986], ["O", "1a", 0.7177, 0.9958, 0.8973], ["O", "1a", 0.7629, 0.5907, 0.9049], ["O", "1a", 0.7705, 0.5846, 0.4021], ["O", "1a", 0.7766, 0.0612, 0.6512], ["O", "1a", 0.7826, 0.0518, 0.1466], ["O", "1a", 0.9383, 0.7572, 0.6116], ["O", "1a", 0.9473, 0.2617, 0.9241], ["O", "1a", 0.9539, 0.2685, 0.4278], ["O", "1a", 0.9615, 0.7415, 0.1253]], "relaxed_in": "r²SCAN", "starting_structure": "a calculated one from the Open Quantum Materials Database"}, "ground_state": {"method": "r²SCAN", "program": "dft", "energy_above_hull_meV_per_atom": 63, "magnetic_order": "none"}, "notes_on_the_results": {"notes": ["Without the coupling, neither edge is a threefold level that lies clear of the other bands, so no split-off energy is given.", "Spins at the valence edge: the band's two branches lie within 1 meV of each other. Near the zone-boundary point k = (0, 0, 0.5) they have no splitting that is linear in k, or one with a coefficient under 0.05 eV Å. The fit gives about 0.010, which is too small to be resolved here.", "Spins at the conduction edge: the band's two branches lie 22 meV apart. The edge lies 0.149 Å⁻¹ from the zone-boundary point k = (0, 0.5, 0), where time reversal makes them meet, and 9.0 meV lower than the band there. Near that point they part by 2αk, with a linear coefficient α of 0.08 eV Å roughly along [0 2 −1], under 0.05 roughly along [3 −1 −2], and next to nothing at right angles to both. The spins turn the opposite way to k as k goes round the point, in Dresselhaus's pattern. Their component along any one axis makes up at most 77% of their squared length, with each direction of k weighted by its splitting squared. Rashba's pattern makes up 13% of the spins' squared length, with the same weights."]}, "run_times": {"this_property": ["r²SCAN+SOC single point with band energies (48 atoms, 18 k-points, with a search for the band edges over many further k-points): 4.9 min on 16 vCPUs (AMD EPYC)."]}}